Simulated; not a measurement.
{"formula": "YCrGeO5", "space_group": "Pbam", "property": "band gap and magnetic moments under pressure", "method": {"name": "r²SCAN+U (U = 1 eV on Cr), from cells of slightly less and more volume with the shape and atoms relaxed, at 0 K", "program": "dft", "known_error": "In our tests of r²SCAN on nine mostly stiff crystals without moments, the gap's dE/d ln V was on average 1.0 eV from the measured one and its dE/dP 7 meV per GPa, though a soft crystal's error per GPa can be many times that, and those tests say nothing of a magnet's slopes."}, "notes": ["The remaining notes are on the crystal's structure and ground state.", "In our tests on oxides, the gap in r²SCAN with a U missed measured ones by 0.5 eV on average, and was about as often too wide as too narrow.", "r²SCAN+U can choose the wrong magnetic order, or give one to a crystal that really has none."], "caution": "Some of these results are doubtful; see the notes after them.", "structure": {"cell": {"a": 7.365, "b": 8.424, "c": 5.688}, "sites": [["Y", "4g", 0.1447, 0.3259, 0], ["Cr", "4e", 0, 0, 0.2522], ["Ge", "4h", 0.1136, 0.644, 0.5], ["O", "4f", 0, 0.5, 0.2872], ["O", "4g", 0.1693, 0.0556, 0], ["O", "4h", 0.1622, 0.0768, 0.5], ["O", "8i", 0.1056, 0.783, 0.252]], "relaxed_in": "r²SCAN+U (U = 1 eV on Cr)", "starting_structure": "a calculated one from the Materials Project"}, "values": {"gap_slope_with_pressure_meV_per_GPa": null, "gap_slope_with_log_volume_eV": null, "least_direct_gap_slope_with_log_volume_eV": null, "log_moment_slope_with_log_volume": 0.15, "hydrostatic_bulk_modulus_GPa": 184}, "ground_state": {"method": "r²SCAN+U", "program": "dft", "energy_above_hull_meV_per_atom": 0, "band_gap_eV": 3.44, "magnetic_order": "antiferromagnetic"}, "notes_on_the_results": {"notes": ["With 2% less and more volume (steps of 0.02 in ln V), and the shape and atoms relaxed, in the same magnetic order, the pressure changes by +3.82 and −3.53 GPa, which is a bulk modulus of 184 GPa. Each 1% of volume changes a by 0.46%, b by 0.25% and c by 0.29%.", "The r²SCAN+U gap changes by +48 meV when squeezed and by −62 meV when stretched. Those make no single slope. The squeezed side alone gives a dE/d ln V of −2.39 eV and the stretched side −3.08, and neither counts as a result.", "The least direct gap changes by +60 meV when squeezed and by −73 meV when stretched. Those make no single slope. The squeezed side alone gives a dE/d ln V of −2.98 eV and the stretched side −3.67, and neither counts as a result.", "The integral of the spin density's size, which is 0.38 μB per atom, changes by −0.30% when squeezed and by +0.30% when stretched, so d ln m/d ln V is 0.15."]}, "run_times": {"this_property": ["r²SCAN+U relaxation in a fixed cell, 6 runs (32 atoms, 120 k-points, spin-polarised): from 67 s to 2.0 min (both of those: 5 steps) on 16 vCPUs (AMD EPYC), summing to 9.5 min.", "r²SCAN+U single point with band energies, 3 runs (32 atoms, 120 k-points, spin-polarised): from 61 s (bands at 50 k-points) to 65 s (bands at 48 k-points) on 16 vCPUs (AMD EPYC), summing to 3.2 min.", "Together these used 3.4 vCPU-hours."]}}